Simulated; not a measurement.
{"formula": "C6H2Ag2N2O4", "space_group": "P4_3", "property": "electric field gradients and quadrupole couplings", "method": {"name": "r²SCAN+rVV10", "program": "dft", "known_error": "In our tests on 74 crystals, 83 quadrupole couplings of various elements lay typically 10% from the measured ones, and within 25% four times in five, though small ones can be far off."}, "notes": ["The gradients are for atoms at rest. Vzz is the tensor's principal value of largest size. A coupling is the size of eQVzz/h, for the isotope's tabulated quadrupole moment Q (Stone, IAEA, INDC(NDS)-0833, 2021). A site's number counts its element's sites in the structure's order.", "Our tests had no ²H, and no ¹⁴N in a molecule. Where water or a CH₃, NH₃ or NH₄ group turns, a measured coupling is an average, and can be far smaller.", "The remaining notes are on the crystal's structure and ground state.", "r²SCAN+rVV10 puts Cu's and Ag's filled d levels too high, so such a compound's gap is typically 0.6 to 1.1 eV too narrow, and can close."], "caution": "Some of these results are doubtful; see the notes after them.", "structure": {"cell": {"a": 7.68, "c": 11.314}, "sites": [["Ag", "4a", 0.056, 0.0783, 0], ["Ag", "4a", 0.3877, 0.4153, 0.069], ["C", "4a", 0.0928, 0.3782, 0.2362], ["C", "4a", 0.0902, 0.6757, 0.7661], ["C", "4a", 0.1159, 0.3032, 0.5146], ["C", "4a", 0.164, 0.3688, 0.8401], ["C", "4a", 0.2124, 0.551, 0.8016], ["C", "4a", 0.2434, 0.4276, 0.5343], ["O", "4a", 0.1254, 0.3571, 0.9488], ["O", "4a", 0.1307, 0.5339, 0.2562], ["O", "4a", 0.1756, 0.2476, 0.7679], ["O", "4a", 0.1911, 0.2651, 0.1902], ["N", "4a", 0.1363, 0.8422, 0.7512], ["N", "4a", 0.3823, 0.5913, 0.8048], ["H", "4a", -0.0201, 0.3387, 0.5086], ["H", "4a", 0.212, 0.5651, 0.5328]], "relaxed_in": "r²SCAN+rVV10", "starting_structure": "a measured one from the Crystallography Open Database"}, "values": {"sites": {"Ag1": {"Vzz_1e21_V_per_m2": 13.8, "asymmetry": 0.71}, "Ag2": {"Vzz_1e21_V_per_m2": -11.9, "asymmetry": 0.58}, "C1": {"Vzz_1e21_V_per_m2": 3.38, "asymmetry": 0.16}, "C2": {"Vzz_1e21_V_per_m2": 2.13, "asymmetry": 0.75}, "C3": {"Vzz_1e21_V_per_m2": 3.35, "asymmetry": 0.86}, "C4": {"Vzz_1e21_V_per_m2": 3.42, "asymmetry": 0.15}, "C5": {"Vzz_1e21_V_per_m2": 2.93, "asymmetry": 0.69}, "C6": {"Vzz_1e21_V_per_m2": 3.35, "asymmetry": 0.86}, "O1": {"Vzz_1e21_V_per_m2": -10.0, "asymmetry": 0.84, "isotope": "17O", "quadrupole_coupling_size_MHz": 6.19, "highest_NQR_line_MHz": 1.68}, "O2": {"Vzz_1e21_V_per_m2": -12.6, "asymmetry": 0.45, "isotope": "17O", "quadrupole_coupling_size_MHz": 7.78, "highest_NQR_line_MHz": 2.25}, "O3": {"Vzz_1e21_V_per_m2": -12.4, "asymmetry": 0.45, "isotope": "17O", "quadrupole_coupling_size_MHz": 7.67, "highest_NQR_line_MHz": 2.22}, "O4": {"Vzz_1e21_V_per_m2": -10.5, "asymmetry": 0.73, "isotope": "17O", "quadrupole_coupling_size_MHz": 6.48, "highest_NQR_line_MHz": 1.79}, "N1": {"Vzz_1e21_V_per_m2": -8.14, "asymmetry": 0.48, "Vzz_axis": "at 57° to its shortest bond (to C)", "isotope": "14N", "quadrupole_coupling_size_MHz": 4.02, "highest_NQR_line_MHz": 3.5}, "N2": {"Vzz_1e21_V_per_m2": -7.05, "asymmetry": 0.3, "Vzz_axis": "at 57° to its shortest bond (to C)", "isotope": "14N", "quadrupole_coupling_size_MHz": 3.48, "highest_NQR_line_MHz": 2.88}, "H1": {"Vzz_1e21_V_per_m2": 2.72, "asymmetry": 0.05, "isotope": "2H", "quadrupole_coupling_size_MHz": 0.188, "highest_NQR_line_MHz": 0.144}, "H2": {"Vzz_1e21_V_per_m2": 2.69, "asymmetry": 0.07, "isotope": "2H", "quadrupole_coupling_size_MHz": 0.186, "highest_NQR_line_MHz": 0.142}}}, "ground_state": {"method": "r²SCAN+rVV10", "program": "dft", "energy_above_hull_meV_per_atom": 264, "magnetic_order": "none"}, "notes_on_the_results": {"notes": ["By Löwdin's projections, N1's p orbital along the axis of Vzz holds 1.57 electrons, and the two across it 1.15 each on average; N2's p orbital along the axis of Vzz holds 1.56 electrons, and the two across it 1.17 each on average. These counts move charge from anions to cations, so they compare only between sites with like neighbours, and to about 0.03 electron. In our tests such counts followed large changes of a gradient, but not always those of about 10%.", "Where the asymmetry is near 1, Vzz's sign and axis say little.", "The remaining notes are on the crystal's structure and ground state.", "Its volume ends 5% smaller than in the measured structure from which it began."]}, "run_times": {"this_property": ["r²SCAN+rVV10 single point with electric field gradients (64 atoms, 64 k-points): 67 s on 16 vCPUs (AMD EPYC).", "r²SCAN+rVV10 single point (64 atoms, 64 k-points): 47 s on 16 vCPUs (AMD EPYC).", "Together these used 30 vCPU-minutes."]}}